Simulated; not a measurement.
{"formula": "MnI2", "space_group": "P-3m1", "property": "the gap and the moments in a hybrid functional", "method": {"name": "a hybrid functional, starting from the crystal as relaxed in r²SCAN+U+rVV10 (U = 1.7 eV on Mn)", "program": "dft", "settings": {"hybrid": "B3LYP"}, "run_in": "B3LYP", "as_run": ["The DFT code calculated the crystal as relaxed in r²SCAN+U+rVV10, with no atom moved and in its magnetic order, in B3LYP, which has 20% exact exchange at every range, with parameters fitted to molecules."], "in_general": "Bands and any moments are made self-consistent in the hybrid from the ground state's magnetic order, with atoms held and without spin–orbit coupling. The less a crystal screens, the more exact exchange it needs. In our tests against 125 nonmagnetic solids' measured gaps, HSE06 was mostly nearer where PBE0 gave under 5 eV, which averaged 0.5 too wide. PBE0 was nearer above. Beyond 6.5 eV both fell short. The DFT code gives the levels and the moments, and our own scripts find the band edges among them.", "caveats": ["Spin–orbit coupling, which is left out, may narrow this gap. In our tests on 207 iodides, pooled over methods from PBE and r²SCAN to hybrids and G₀W₀, it took 0.2 eV off the gap in the median, and up to 0.5."]}, "values": {"band_gap_by_B3LYP_in_eV": 3.32}, "structure": {"cell": {"a": 4.144, "c": 6.843}, "sites": [["Mn", "1a", 0, 0, 0], ["I", "2d", "1/3", "2/3", 0.2438]], "relaxed_in": "r²SCAN+U+rVV10 (U = 1.7 eV on Mn)", "starting_structure": "a calculated one from the Materials Project"}, "notes_on_the_results": {"notes": ["The DFT code calculated the crystal as relaxed in r²SCAN+U+rVV10, with no atom moved and in its magnetic order, in B3LYP, which has 20% exact exchange at every range, with parameters fitted to molecules.", "Band gap (B3LYP): 3.32 eV, indirect. The least direct gap is 3.56 eV. That is in the zone of the magnetic cell, which is twice as large as the crystal's primitive cell and folds its bands. Spin–orbit coupling, which is left out, may narrow this gap. In our tests on 207 iodides, pooled over methods from PBE and r²SCAN to hybrids and G₀W₀, it took 0.2 eV off the gap in the median, and up to 0.5. r²SCAN+U+rVV10's own gap is 2.82 eV, and its least direct gap is 3.05 eV.", "Moments in B3LYP: Mn 4.58 (4.63 before) μB, with a net moment of 0.00 μB per formula unit."]}, "run_times": {"this_calculation": ["B3LYP single point with band energies (6 atoms, 50 k-points, bands at 3 k-points, spin-polarised): 31 s on 16 vCPUs (AMD EPYC).", "PBEsol+U single point (6 atoms, 36 k-points, spin-polarised): 9 s on 4 vCPUs (AMD EPYC).", "B3LYP single point (6 atoms, 50 k-points, spin-polarised): 2.0 min on 16 vCPUs (Intel Xeon).", "Together these used 40 vCPU-minutes."]}}